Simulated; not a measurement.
{"formula": "Li3Ba2NbN4", "space_group": "C2/c", "property": "lattice thermal conductivity", "of": {"temperature_K": 300}, "method": {"name": "the phonons' Boltzmann equation with three-phonon, four-phonon and isotope scattering, and wave-like tunnelling between branches, on forces from r²SCAN", "program": "The DFT code, phono3py 4.13 and FourPhonon 1.3, with our own scripts for the force constants", "known_error": "In our tests near 300 K, some in PBEsol, crystals that were too anharmonic for this method or had imaginary modes came out at 0.3 to 4 times the measured value."}, "notes": ["The crystal is taken as perfectly ordered, and any mixing of its elements on one kind of site, as in a solid solution, would usually lower the conductivity, and greatly if their masses differ widely.", "An element's sites are numbered in the order in which the structure lists them.", "Wavevectors q are in the reciprocal axes of the conventional cell.", "The remaining notes are on the crystal's structure and ground state.", "The gap in r²SCAN is typically 20 to 30% too narrow, by our tests."], "caution": "Some of these results are doubtful; see the notes after them.", "structure": {"cell": {"a": 11.245, "b": 5.653, "c": 11.049, "beta": 118.75}, "sites": [["Li", "4e", 0, 0.1145, 0.25], ["Li", "8f", 0.1777, 0.2077, 0.544], ["Ba", "8f", 0.1518, 0.2821, 0.1113], ["Nb", "4e", 0, 0.6357, 0.25], ["N", "8f", 0.0777, 0.1611, 0.6624], ["N", "8f", 0.1376, 0.4282, 0.3873]], "relaxed_in": "r²SCAN", "starting_structure": "a calculated one from the Materials Project"}, "values": {"conductivity_W_per_m_K": null}, "ground_state": {"method": "r²SCAN", "program": "dft", "energy_above_hull_meV_per_atom": 4, "magnetic_order": "none"}, "notes_on_the_results": {"notes": ["The conductivity isn't settled, since at 300 K the calculated widths of its phonons are on average 39.2% of their frequencies, counting none as over 100%, and we trust this perturbation theory only up to 8%. Without four-phonon scattering, whose calculated rates are unsure once they are so high, the mean width would be 13.3%. The fitted force constants give no imaginary phonon.", "The solution itself came to 0.62 W/(m K), as a mean over directions. That and the figures below may be far off, and count as no values. In our tests, crystals that were too anharmonic mostly came out at 0.4 to 0.9 times their measured conductivities, but CuI at 4 times. The force constants were fitted to the forces in 70 randomly displaced supercells, with Born charges found by perturbation theory with r²SCAN.", "By direction, the solution came to 0.61 W/(m K) along a, 0.62 along b and 0.61 along c, and its principal values are 0.60, 0.62 and 0.64. The lowest lies 26° from a.", "The heat capacity is 2.14 MJ/(m³ K). In displacements as large as classical thermal motion's, the cubic forces are 15% of the harmonic ones. The strongest bonds set that figure, which says little of a loosely held atom. Over all the modes, most of which carry little heat, the phonons' widths are on average 39.2% of their frequencies, and would be 13.3% without four-phonon scattering. Four-phonon collisions make 39% of the scattering of those that carry the heat.", "Half of the heat is carried by phonons below 295 cm⁻¹, and nine tenths below 657, in a spectrum that reaches 817 and whose widest gap runs from 537 to 630. Half is carried by free paths of over 0.30 nm, in modes that hold 9.1% of the heat capacity. Half is carried by phonons that are faster than 1.6 km/s, and half by those that live longer than 0.21 ps. These medians follow whichever modes still carry the heat, so more scattering can raise them.", "By frequency, in steps of 100 cm⁻¹ from zero, the shares of the heat are 18, 20, 13, 28, 8, 0 and 9%, with 4% above 700. By branch, counted from the lowest at each wavevector, the first 6 carry 1, 10, 2, 1, 1 and 1%, and the other 54 together 84%.", "These are the 8 modes with the largest shares of the heat on this mesh of 350 wavevectors, each with its number of equivalent wavevectors, its frequency, speed and lifetime, and their joint share: branch 2 at q = (0, 1/7, 0), ×2, 22 cm⁻¹, 2.3 km/s, 2.0 ps, 1.6%; branch 2 at q = (0, 1/7, 1/5), ×4, 33 cm⁻¹, 2.9 km/s, 0.61 ps, 1.1%; branch 2 at q = (1/5, 0, −1/5), ×2, 19 cm⁻¹, 2.7 km/s, 1.4 ps, 1.1%; branch 2 at q = (1/5, 1/7, 0), ×4, 33 cm⁻¹, 2.8 km/s, 0.55 ps, 1.0%; branch 2 at q = (1/5, 1/7, 1/5), ×4, 42 cm⁻¹, 2.8 km/s, 0.61 ps, 0.8%; branch 2 at q = (1/5, 1/7, −1/5), ×4, 31 cm⁻¹, 2.7 km/s, 0.49 ps, 0.8%; branch 34 at q = (1/5, 0, 0), ×2, 338 cm⁻¹, 5.2 km/s, 0.26 ps, 0.4%; branch 2 at q = (0, 1/7, 2/5), ×4, 41 cm⁻¹, 2.9 km/s, 0.28 ps, 0.4%. The modes nearest Γ also stand for the longer waves that the mesh misses, so their shares, and those of the lowest frequencies, depend on the mesh. The four-phonon rates are sampled at random, so the lifetime and share of a mode that is scattered mostly that way can be far off.", "It would be 42% higher without four-phonon scattering, the same with one isotope of each element, and the same by relaxation times, which treat every collision as resisting the flow. Tunnelling between modes gives 81% of it, or 0.50 W/(m K), which is left out of the shares of the heat above. In grains of 100 nm, whose walls scatter every phonon, it is 0.62 W/(m K), or 100% as much. That includes 0.50 W/(m K) of tunnelling, which was calculated again with the walls' scattering added to the modes' widths. Of the heat in those grains, tunnelling aside, half is carried below 296 cm⁻¹ and nine tenths below 657, and the lowest three branches carry 13%. With tunnelling, the conductivity within such a grain is 0.61 W/(m K) along a, 0.62 along b and 0.61 along c. Tunnelling isn't calculated again for the mean values without four-phonon scattering and with one isotope of each element, but is held at 0.50 W/(m K).", "By the fitted force constants, the lowest optical mode at Γ is 49 cm⁻¹, with 50% of its kinetic energy on N (44% on N2), 24% on Ba and 24% on Li (19% on Li1); and the lowest mode of the waves that double the cell, at the zone-boundary point q = (1, 0, 0), is 18 cm⁻¹, with 55% of its kinetic energy on Ba, 30% on N (23% on N2) and 14% on Li. Under 40 cm⁻¹ the fit can be off by tens of cm⁻¹, and can hide a weak instability. A mode can be low because its atoms are heavy, so these shares needn't show which atom is held most loosely.", "At 300 K its phonons are strongly damped. Heat then also shifts their frequencies, which is left out, and can change the value by a third or more.", "In its harmonic spectrum, by frozen waves, a mode at Γ or on the zone's boundary is too soft, beside the calculation's noise, to be sure of its frequency or that it's real."]}, "run_times": {"this_property": ["Drawing of randomly displaced supercells: 2 s on 4 vCPUs (AMD EPYC).", "r²SCAN single point, 70 runs: from 8 s (80 atoms, 4 k-points) to 24 s (100 atoms, 6 k-points) on 16 vCPUs, summing to 16 min.", "r²SCAN single point, 4 runs (2 k-points): from 12 s (60 atoms) to 18 s (80 atoms) on 4 vCPUs (AMD EPYC), summing to 58 s.", "r²SCAN DFPT permittivity and Born charges with their ground state (20 atoms, 64 k-points, further k-points of its own for the field's response): 16 s on 16 vCPUs (AMD EPYC).", "phono3py and FourPhonon, phonon Boltzmann transport with three-phonon scattering and randomly sampled four-phonon processes, after a fit of force constants to given forces (20 atoms, 350 three-phonon q-points): 7.1 min on 16 vCPUs (Intel Xeon).", "Together these used 6.4 vCPU-hours."]}}